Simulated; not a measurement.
{"formula": "PbSO3", "space_group": "P2_1/m", "property": "effective masses", "method": {"name": "r²SCAN without spin–orbit coupling or phonons, as the bare bands' conductivity masses, averaged over each edge's carriers at 300 K", "program": "The DFT code and BoltzTraP2 26.3.1", "known_error": "Without spin–orbit coupling, masses in compounds of Tl, Pb, Bi, Po or At can be far off, and in our tests on two lead chalcogenides were about four times the measured ones or more."}, "notes": ["A carrier's mass is the harmonic mean over directions.", "The distance to the next band is the least at one k-point, among the states within 0.1 eV of the edge.", "Spin–orbit coupling on its heavy atoms can change the masses markedly.", "Coordinates of k are in the reciprocal axes of the conventional cell.", "The remaining notes are on the crystal's structure and ground state.", "The gap in r²SCAN is typically 20 to 30% too narrow, by our tests.", "With spin–orbit coupling a gap in r²SCAN is usually too narrow, so it needn't be nearer the real one than the gap without."], "structure": {"cell": {"a": 4.514, "b": 5.345, "c": 6.351, "beta": 105.86}, "sites": [["Pb", "2e", 0.1439, 0.25, 0.2777], ["S", "2e", 0.412, 0.25, 0.8262], ["O", "2e", 0.7625, 0.25, 0.8665], ["O", "4f", 0.301, 0.0243, 0.6743]], "relaxed_in": "r²SCAN", "starting_structure": "a measured one from the Crystallography Open Database"}, "values": {"electron_mass_mₑ": 0.76, "electron_masses_by_direction_mₑ": {"at 19° from the normal to the ab plane": 0.55, "along b": 0.67, "at 19° from a": 1.6}, "electron_density_of_states_mass_mₑ": 0.97, "effective_density_of_conduction_states_at_300_K_per_cm3": 2.4e+19, "conduction_bottom_at": "zone-boundary point k = (0.5, 0, 0)", "distance_to_the_next_conduction_band_eV": 0.05, "hole_mass_mₑ": 1.9, "hole_masses_by_direction_mₑ": {"at 4° from c": 1.2, "at 4° from the normal to the bc plane": 1.9, "along b": 5.1}, "hole_density_of_states_mass_mₑ": 2.5, "effective_density_of_valence_states_at_300_K_per_cm3": 1e+20, "valence_top_at": "zone-boundary point k = (0.5, 0, 0)", "distance_to_the_next_valence_band_eV": 0.29}, "ground_state": {"method": "r²SCAN", "program": "dft", "energy_above_hull_meV_per_atom": 100, "magnetic_order": "none"}, "run_times": {"this_property": ["r²SCAN single point with band energies (10 atoms, 60 k-points, bands at 108 k-points): 15 s on 4 vCPUs (AMD EPYC).", "r²SCAN single point with band energies, 4 runs (10 atoms, 60 k-points): from 8 s (bands at 279 k-points) to 14 s (bands at 320 k-points) on 16 vCPUs (AMD EPYC), summing to 42 s.", "BoltzTraP2, band interpolation and Boltzmann transport (10 atoms, 4 bands, 614 irreducible k-points): 6 s on 4 vCPUs (AMD EPYC).", "Together these used 13 vCPU-minutes."]}}